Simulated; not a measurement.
{"reaction": "[Fe(H₃SiO₄)(H₂O)₅]⁺ ⇌ [Fe(H₃SiO₄)(OH)(H₂O)₄] + H⁺", "what": "Loss of a proton from Fe(II) with 1 × silicate, at a net charge of +1", "ligand": {"name": "silicate", "as_a_neutral_molecule": "H₄SiO₄", "SMILES_without_its_movable_protons,_and_with_its_donors_numbered": "[O-:1][Si]([O-:2])([O-:3])[O-:4]"}, "about": "An equilibrium in water at 25 °C and infinite dilution, of the sort that decides what wet etches, cleans and polishes dissolve and keep in solution. A complex here has one central atom, and is given in its lowest form found, with whatever number of bound waters that has. Ions and ligands are crossed to fill series, so many of these species would really precipitate, polymerise or react further, or form too slowly to be seen, and none of that is considered.", "series": ["Loss of a proton from M(II) with 1 × silicate, at a net charge of +1", "Loss of a proton from Fe(II) with 1 × L, at a net charge of +1", "Loss of a proton from Fe(II) with n × silicate, at a net charge of +2 − n", "Loss of a proton from Fe(II) with 1 × silicate, at a net charge of q"], "method": {"solvent": "There are two models of the water, both inside a continuum. The fuller one gives each solute 12 explicit outer waters, beyond any that are bound to its centre. The other has no outer waters. The continuum has no hydrogen bonds, and hydrates small or highly charged ions too weakly, so without outer waters a reaction that neutralises charge is often too favourable by many powers of ten.", "structures": "The learned potential OrbMol-v2, with a cheap continuum and corrections from DFT, searched the number of bound waters, the donors, the protons' places, the shape and the conformation. The lowest forms were then relaxed in B3LYP-D4 by PySCF, in C-PCM water with SMD's radii, with def2-SVP on H to F, def2-TZVP on heavier atoms (less the main groups' f functions), and diffuse functions on N, chalcogens and halogens. They were ranked by their free energy in ωB97M-V, the main method, less 8 kJ/mol for each bound water, which is our estimate of its gain from outer waters. The lowest was given outer waters, as were any close second and any likely form with one or two more bound waters, which may last only among outer ones. The lowest of those was then taken, by that method and the potential's vibrations, or by DFT's own where those were in doubt. It's used in every method. The model with no outer waters uses the form from which that cluster was begun, which needn't be its own lowest. Except under its clusters, a species is described below as it is with no outer waters.", "outer_waters": "The learned potential searched about 250 arrangements of the outer waters on that form, and B3LYP-D4 relaxed the whole of the likeliest cluster in which the solute keeps its protons and ligands. Its vibrations are from one-sided differences of DFT's forces, less the potential's estimate of their anharmonic error. A solute X has the chemical potential of X(H₂O)₁₂, less that of (H₂O)₁₂ at a twelfth of the liquid's concentration. One minimum so stands for the liquid's many arrangements. Bound waters may come off as it relaxes, which leaves more than 12 outer ones, and those further ones are subtracted at water's own chemical potential. The solute's conformation isn't searched again among the waters, so it may keep an inner hydrogen bond that they would really open. A free ligand, or an ion with only water's ligands, usually has the mean of two or three independent searches. Any CCSD(T) value with outer waters is ωB97M-V's, plus what CCSD(T) changes in the reaction without them, in which each proton is for this counted as H₃O⁺ less H₂O. There is none if a species has another form among the waters.", "free_energies": "All methods share the terms for nuclear motion: a rigid rotor with B3LYP-D4's unscaled harmonic vibrations, from differences of its forces, with Grimme's free-rotor entropy for modes under about 100 cm⁻¹. Small imaginary wavenumbers, which waters' nearly free turns often give, count as real. The terms include the spin's multiplicity and the symmetry number, which for a complex and its clusters is that of its donors on the nearest ideal polyhedron, halved if it's chiral and its ligand isn't. A linear complex has the whole molecule's, if that is larger. Other forms, conformers and orbital degeneracy aren't counted. Solutes are at 1 mol/L, and water is the pure liquid.", "energies": "Final energies are single points by PySCF, in the def2-TZVPD basis with density fitting, in SMD's continuum of water at 25 °C, with SMD18's radii for Br and I and at least 2 Å for each metal. Elements past Kr have def2's scalar-relativistic core potentials, and there is no other relativity, no spin–orbit coupling and no counterpoise correction. The second continuum is C-PCM, with 1.2 times the van der Waals radii (1.32 Å for H, and at least 2.4 Å for metals) and no surface tensions. The values in a vacuum are on the same structures. There most ions with two or more negative charges don't bind their last electrons, which only the basis holds in. Open shells are unrestricted. Several fillings of the centre's open shell were tried where its levels lie close.", "water": "With outer waters, a water molecule's chemical potential is the step from (H₂O)₁₂ to (H₂O)₁₃, by the means of about 16 searches of each. Without them, it's that of one molecule in the continuum, at 55.34 mol/L.", "protons": "With outer waters, the proton's chemical potential is calculated, as the step from (H₂O)₁₂ to H⁺(H₂O)₁₂. Without them it isn't calculated: its hydration free energy is −1112.5 kJ/mol, which Tissandier and colleagues derived from measurements (as given by Kelly, Cramer and Truhlar, J. Phys. Chem. B 111, 408).", "properties": "Charges, spins and Wiberg's bond orders are of ωB97M-V's orbitals in SMD, in intrinsic atomic orbitals that are built on the free atoms' Hartree–Fock orbitals. The frontier levels are that calculation's too, where the lowest empty one is often a diffuse state, and the dipole is about the centre of mass.", "tests": "Of 464 species that were searched again with twice the starts, 13 came out over 14 kJ/mol lower with outer waters, which is 2.5 powers of ten in a constant, and 13 as much higher. The largest fall was 25 kJ/mol. Of 925 searches of outer waters on ions that had several, 1 ended over 25 kJ/mol above their middle one, or the lower of two. Such a stray is left out, but wouldn't be noticed in a complex with a ligand, which nearly always has only one. In 189 reactions with no outer waters, ωB97M-V/def2-QZVPPD was 2.9 kJ/mol from the main method on average (4.2% of their free energies' mean size). In 189 reactions with no outer waters, ωB97M-V by Psi4 was 0.9 kJ/mol from the main method on average (1.3% of their free energies' mean size).", "runs": "The runs below include those on rival forms, whose warnings needn't apply to the forms that are used."}, "results": [{"model": "with 12 outer waters", "equation": "[Fe(H₃SiO₄)(H₂O)₅]⁺ ⇌ [Fe(H₃SiO₄)(OH)(H₂O)₄] + H⁺", "known_error": "Against 183 pKa values of complexes and oxoacids that were measured, or follow from measured constants, ωB97M-V's values with 12 outer waters were 1.6 powers of ten off on average (26% of their mean size), with a mean error of −0.3. The other methods' average misses were: PBE0-D3(BJ) 2.2, r²SCAN-D4 2.6, CCSD(T) 2.1 (on 81). Between like-charged cases that differ only in the ion or the ligand, the 1548 changes were off by 55% of their measured mean size, and 90% of the 1221 of a power of ten or more had the right sign. Within one oxidation state, the 563 changes were off by 80% of their measured mean size, and 85% of the 362 of a power of ten or more had the right sign. The check of ωB97M-V, whose marks were 2 powers of ten, 50% and 85%, was missed. For the 50 with this case's charges, the mean error was −0.1, with a standard deviation of 2.5. For the 2 with this ligand, the mean error was +1.0. Too few have this ion to give an error for those.", "scatter": "Independent searches of one solute's outer waters scatter by about 6 kJ/mol, which here is a standard deviation of about 1.4 in the value.", "pKa": {"ωB97M-V": 9.5, "PBE0-D3(BJ)": 7.2, "r²SCAN-D4": 6.5}, "agreement": "The 3 methods agree in sign, and span 3.0, or 32% of ωB97M-V's value. They share the structures and the model of the water, whose errors aren't in that spread."}, {"model": "with no outer waters", "equation": "[Fe(H₃SiO₄)(H₂O)₅]⁺ ⇌ [Fe(H₃SiO₄)(OH)(H₂O)₄] + H⁺", "known_error": "Against 184 pKa values of complexes and oxoacids that were measured, or follow from measured constants, ωB97M-V's values with no outer waters were 3.7 powers of ten off on average (61% of their mean size), with a mean error of −1.6. The other methods' average misses were: PBE0-D3(BJ) 3.7, r²SCAN-D4 3.6, LC-ωPBE-D3(BJ) 3.8, CCSD(T) 4.3 (on 98). Between like-charged cases that differ only in the ion or the ligand, the 1583 changes were off by 91% of their measured mean size, and 87% of the 1256 of a power of ten or more had the right sign. Within one oxidation state, the 564 changes were off by 118% of their measured mean size, and 85% of the 363 of a power of ten or more had the right sign. The check of ωB97M-V, whose marks were 2 powers of ten, 50% and 85%, was missed. For the 50 with this case's charges, the mean error was −2.6, with a standard deviation of 3.1. For the 2 with this ligand, the mean error was +2.7. Too few have this ion to give an error for those.", "pKa": {"ωB97M-V": 10.6, "PBE0-D3(BJ)": 12.7, "r²SCAN-D4": 11.0, "LC-ωPBE-D3(BJ)": 13.0}, "agreement": "The 4 methods agree in sign, and span 2.4, or 23% of ωB97M-V's value. They share the structures and the model of the water, whose errors aren't in that spread.", "in_another_continuum": {"ωB97M-V in C-PCM": 10.3}}], "free_energy's_parts_kJ_per_mol": {"ωB97M-V energy in a vacuum": 1069.8, "ωB97M-V SMD solvation": 154.3, "the protons' cited hydration": -1112.5, "B3LYP-D4 nuclear motion, with spin and symmetry": -51.3, "total with no outer waters": 60.3, "ωB97M-V change to the model with outer waters": -5.9, "total with 12 outer waters": 54.4}, "species": [{"species": "[Fe(H₃SiO₄)(H₂O)₅]⁺", "spin": "quintet", "spins_tried": ["quintet"], "ωB97M-V_⟨S²⟩": 6.006, "coordination_number": 6, "shape": "octahedral", "opposite_each_other": ["H₂O and H₂O", "H₂O and H₂O", "H₂O and O of H₃SiO₄"], "bonds_to_the_centre": [{"donor": "O of H₃SiO₄", "B3LYP-D4_lengths_Å": [1.969], "ωB97M-V_bond_orders": [0.3]}, {"donor": "H₂O", "B3LYP-D4_lengths_Å": [2.181, 2.184, 2.195, 2.241, 2.26], "ωB97M-V_bond_orders": [0.15, 0.15, 0.14, 0.13, 0.12]}], "ωB97M-V_charges_e": {"Fe": 1.42, "H₃SiO₄": -0.72, "H₂O, on average": 0.06}, "ωB97M-V_spin_on_the_centre": 3.78, "the_ligands'_movable_protons_are_on": {"O": 3}, "most_positive_proton": {"on": "O", "ωB97M-V_charge_e": 0.432, "B3LYP-D4_bond_length_Å": 0.971}, "ωB97M-V_levels_eV": {"highest filled": -8.456, "lowest empty": 0.374}, "ωB97M-V_dipole_D": 14.45, "ωB97M-V_SMD_solvation_energy_kJ_per_mol": -379.7, "B3LYP-D4_zero_point_energy_kJ_per_mol": 444.5, "symmetry_number": 4, "searched": {"relaxations by the learned potential": 660, "constitutions ranked by DFT": 51, "forms that DFT began to relax": 14}, "other_forms": [{"form": "[Fe(H₃SiO₄)(H₂O)₄]⁺", "spin": "quintet", "shape": "trigonal bipyramidal", "donors": {"O of H₃SiO₄": 1, "H₂O": 4}, "the_ligands'_movable_protons_are_on": {"O": 3}, "free_energy_above_it_with_no_outer_waters_kJ_per_mol": {"ωB97M-V": 4.9, "PBE0-D3(BJ)": 0.8, "r²SCAN-D4": 5.0, "LC-ωPBE-D3(BJ)": -1.6}}], "B3LYP-D4_harmonic_wavenumbers_cm⁻¹": "55i 33 69 70 82 91 109 119 121 122 130 138 144 176 186 196 210 221 235 258 272 280 280 306 310 323 327 329 330 360 375 381 388 467 486 499 505 512 531 737 753 785 802 821 848 876 906 1047 1569 1578 1583 1596 1601 3475 3517 3752 3758 3760 3803 3805 3806 3808 3811 3828 3834 3835", "B3LYP-D4_atoms_Å": "Fe 0.000 0.000 0.000; O -1.209 -0.157 -1.546; Si -2.455 0.747 -1.916; O -1.917 2.320 -2.005; O -3.261 0.362 -3.298; O -3.582 0.607 -0.707; O -0.021 -2.096 0.603; O -1.752 0.351 1.385; O 0.245 2.208 -0.290; O 1.192 0.374 1.792; O 1.838 -0.393 -1.133; H -2.559 0.472 0.836; H -0.470 2.479 -0.911; H 2.482 0.331 -1.185; H -0.458 -2.316 1.441; H 1.707 1.198 1.778; H -2.802 0.481 -4.144; H -4.391 1.138 -0.737; H -2.547 3.033 -2.188; H -1.673 1.167 1.904; H 0.821 -2.578 0.615; H 2.354 -1.176 -0.881; H 1.073 2.449 -0.733; H 1.825 -0.323 2.029", "its_clusters_with_outer_waters": [{"hydrogen_bonds_given_to_the_outer_waters": 11, "hydrogen_bonds_taken_from_them": 6, "ωB97M-V_charge_on_them_e": 0.31, "B3LYP-D4_bonds_to_the_centre_Å": {"O of H₃SiO₄": [1.984], "H₂O": [2.146, 2.182, 2.215, 2.264, 2.324]}, "ωB97M-V_chemical_potential_less_that_with_no_outer_waters_kJ_per_mol": -16.3}], "the_first_cluster's_B3LYP-D4_atoms_Å": "Fe 0.000 0.000 0.000; O -1.521 -0.749 -1.031; Si -3.057 -0.321 -1.004; O -3.157 1.321 -1.187; O -3.933 -1.052 -2.199; O -3.720 -0.748 0.443; O 1.093 -1.783 0.482; O -1.332 -0.153 1.898; O -0.770 2.112 -0.264; O 1.422 1.028 1.298; O 1.277 0.090 -1.808; H -2.259 -0.338 1.632; H -1.683 2.000 -0.629; H 2.016 0.722 -1.646; H 0.813 -2.328 1.241; H 0.917 1.681 1.829; H -3.503 -0.968 -3.089; H -4.664 -0.507 0.610; H -3.999 1.780 -0.922; H -1.329 0.737 2.307; H 1.366 -2.350 -0.270; H 1.667 -0.797 -1.981; H -0.268 2.637 -0.938; H 1.857 0.431 1.968; O -0.839 -2.647 -2.753; H -1.327 -3.456 -2.536; H -1.107 -1.977 -2.056; O -6.665 -1.195 -1.924; H -6.935 -2.126 -1.920; H -5.695 -1.209 -2.111; O -6.351 -0.006 0.492; H -7.016 -0.211 1.167; H -6.623 -0.486 -0.333; O -0.660 2.512 2.393; H -0.821 2.643 1.427; H -0.845 3.357 2.828; O -5.488 2.440 -0.423; H -5.909 1.652 -0.003; H -5.379 3.084 0.293; O -2.274 -0.838 -4.385; H -1.756 -1.591 -4.027; H -1.685 -0.069 -4.216; O -0.291 1.165 -3.805; H 0.224 1.146 -4.626; H 0.263 0.680 -3.147; O 1.754 -2.603 -2.029; H 2.369 -3.182 -2.504; H 0.850 -2.768 -2.403; O 0.147 -2.154 3.049; H -0.513 -1.474 2.774; H -0.277 -2.691 3.734; O 0.678 3.378 -2.192; H 0.395 2.738 -2.879; H 1.530 3.029 -1.855; O 2.824 2.113 -0.853; H 3.785 2.210 -0.772; H 2.494 1.833 0.032; O 2.396 -0.568 3.235; H 3.174 -1.089 2.981; H 1.653 -1.216 3.270"}, {"species": "[Fe(H₃SiO₄)(OH)(H₂O)₄]", "spin": "quintet", "spins_tried": ["quintet"], "ωB97M-V_⟨S²⟩": 6.006, "coordination_number": 6, "shape": "octahedral", "opposite_each_other": ["H₂O and H₂O", "H₂O and O of H₃SiO₄", "H₂O and OH"], "bonds_to_the_centre": [{"donor": "O of H₃SiO₄", "B3LYP-D4_lengths_Å": [2.13], "ωB97M-V_bond_orders": [0.19]}, {"donor": "OH", "B3LYP-D4_lengths_Å": [1.992], "ωB97M-V_bond_orders": [0.31]}, {"donor": "H₂O", "B3LYP-D4_lengths_Å": [2.201, 2.225, 2.238, 2.313], "ωB97M-V_bond_orders": [0.14, 0.13, 0.13, 0.11]}], "ωB97M-V_charges_e": {"Fe": 1.41, "H₃SiO₄": -0.9, "H₂O, on average": 0.05, "OH": -0.69}, "ωB97M-V_spin_on_the_centre": 3.77, "the_ligands'_movable_protons_are_on": {"O": 3}, "most_positive_proton": {"on": "O", "ωB97M-V_charge_e": 0.43, "B3LYP-D4_bond_length_Å": 0.971}, "ωB97M-V_levels_eV": {"highest filled": -8.014, "lowest empty": 0.481}, "ωB97M-V_dipole_D": 16.22, "ωB97M-V_SMD_solvation_energy_kJ_per_mol": -225.3, "B3LYP-D4_zero_point_energy_kJ_per_mol": 412.0, "symmetry_number": 1, "searched": {"relaxations by the learned potential": 220, "constitutions ranked by DFT": 27, "forms that DFT began to relax": 9}, "other_forms": [{"form": "[Fe(H₃SiO₄)(OH)(H₂O)₃]", "spin": "quintet", "shape": "square pyramidal", "donors": {"O of H₃SiO₄": 1, "OH": 1, "H₂O": 3}, "the_ligands'_movable_protons_are_on": {"O": 3}, "free_energy_above_it_with_no_outer_waters_kJ_per_mol": {"ωB97M-V": -7.9, "PBE0-D3(BJ)": -9.2, "r²SCAN-D4": -5.3, "LC-ωPBE-D3(BJ)": -12.3}}, {"form": "[Fe(H₃SiO₄)(OH)(H₂O)₂]", "spin": "quintet", "shape": "tetrahedral", "donors": {"O of H₃SiO₄": 1, "OH": 1, "H₂O": 2}, "the_ligands'_movable_protons_are_on": {"O": 3}, "free_energy_above_it_with_no_outer_waters_kJ_per_mol": {"ωB97M-V": -6.6, "PBE0-D3(BJ)": -12.1, "r²SCAN-D4": -4.0, "LC-ωPBE-D3(BJ)": -18.3}}], "B3LYP-D4_harmonic_wavenumbers_cm⁻¹": "30 56 68 78 90 101 109 116 123 133 140 150 159 190 201 209 228 246 254 273 279 303 310 318 328 333 344 378 390 405 415 437 445 474 492 498 593 652 736 784 810 822 885 892 909 1019 1242 1565 1577 1581 1593 2919 3444 3524 3757 3760 3804 3808 3811 3813 3818 3834 3835", "B3LYP-D4_atoms_Å": "Fe 0.000 0.000 0.000; O -1.718 -0.913 0.867; Si -2.377 -2.063 -0.011; O -3.454 -3.059 0.754; O -1.274 -3.111 -0.634; O -3.181 -1.287 -1.267; O -1.176 0.507 -1.836; O 1.461 1.541 -0.578; O 0.845 -1.567 -0.895; O 1.121 -0.239 1.907; O -1.236 1.678 1.003; H 0.628 -0.746 2.572; H 1.741 2.155 0.120; H 1.655 -1.882 -0.469; H -1.823 0.932 1.259; H -2.011 -0.016 -1.805; H -0.388 -2.643 -0.772; H -4.271 -2.657 1.084; H 1.213 2.105 -1.328; H -0.862 2.015 1.832; H -3.579 -1.842 -1.954; H 1.383 0.580 2.357; H -1.447 1.436 -1.896", "forms_compared_with_outer_waters": {"about": "Each is from its own search, and as DFT left it. Their free energies are by ωB97M-V and the learned potential's vibrations, and are unsure by about 10 kJ/mol. ", "forms": [{"form": "[Fe(H₃SiO₄)(OH)(H₂O)₄]", "spin": "quintet", "shape": "octahedral", "donors": {"O of H₃SiO₄": 1, "H₂O": 4, "OH": 1}, "the_ligands'_movable_protons_are_on": {"O": 3}, "free_energy_kJ_per_mol": 0}, {"form": "[Fe(H₃SiO₄)(OH)(H₂O)₃]", "spin": "quintet", "shape": "trigonal bipyramidal", "donors": {"O of H₃SiO₄": 1, "OH": 1, "H₂O": 3}, "the_ligands'_movable_protons_are_on": {"O": 3}, "free_energy_kJ_per_mol": 14}]}, "its_clusters_with_outer_waters": [{"hydrogen_bonds_given_to_the_outer_waters": 9, "hydrogen_bonds_taken_from_them": 7, "ωB97M-V_charge_on_them_e": 0.06, "B3LYP-D4_bonds_to_the_centre_Å": {"O of H₃SiO₄": [2.134], "OH": [2.034], "H₂O": [2.18, 2.19, 2.309, 2.33]}, "ωB97M-V_chemical_potential_less_that_with_no_outer_waters_kJ_per_mol": -29.3}], "the_first_cluster's_B3LYP-D4_atoms_Å": "Fe 0.000 0.000 0.000; O -1.359 -1.579 0.463; Si -1.786 -2.498 -0.768; O -2.497 -3.928 -0.392; O -0.484 -2.892 -1.711; O -2.842 -1.583 -1.693; O -0.960 0.413 -2.059; O 1.231 1.905 -0.532; O 1.355 -1.194 -0.935; O 0.982 -0.125 1.953; O -1.492 1.441 0.669; H 0.386 -0.331 2.714; H 0.600 2.518 -0.964; H 1.942 -1.638 -0.306; H -2.407 1.123 0.478; H -1.779 -0.128 -2.103; H 0.311 -2.305 -1.478; H -3.124 -3.941 0.375; H 1.831 1.586 -1.253; H -1.434 1.722 1.622; H -3.114 -1.910 -2.591; H 1.350 0.760 2.163; H -1.231 1.354 -2.062; O -3.315 -2.437 -4.207; H -2.348 -2.453 -4.434; H -3.701 -1.751 -4.772; O -4.050 -3.903 1.846; H -3.629 -3.102 2.253; H -4.973 -3.652 1.691; O -0.602 -2.568 -4.440; H -0.532 -2.743 -3.470; H -0.205 -1.675 -4.541; O -1.116 3.121 -1.430; H -1.405 2.770 -0.556; H -1.563 3.971 -1.554; O 0.511 0.035 -4.338; H -0.048 0.216 -3.542; H 0.208 0.664 -5.010; O 1.613 2.573 2.089; H 2.445 3.004 2.332; H 1.615 2.493 1.105; O -2.716 -1.662 2.687; H -2.205 -1.607 1.815; H -3.436 -0.991 2.608; O -0.991 2.243 3.192; H -0.921 1.364 3.629; H -0.069 2.467 2.944; O -3.917 0.507 -0.254; H -4.361 1.125 -0.853; H -3.636 -0.258 -0.812; O 2.645 0.539 -2.439; H 2.238 -0.201 -1.891; H 2.092 0.532 -3.244; O -4.772 0.155 2.326; H -4.608 0.998 2.775; H -4.548 0.321 1.380; O -0.783 -0.404 4.034; H -1.540 -0.925 3.645; H -0.571 -0.811 4.887"}], "run_times": ["a search by a learned potential (OrbMol-v2, with a cheap continuum), with single points by B3LYP-D4 in C-PCM water in PySCF (27 atoms): 350 s on 16 vCPUs (AMD EPYC).", "relaxation of the likeliest forms by B3LYP-D4 in C-PCM water, in PySCF, 4 runs (23 to 24 atoms): 354 to 2,935 s each on 16 vCPUs (AMD EPYC, Intel Xeon).", "a search by a learned potential (OrbMol-v2, with a cheap continuum), with single points and forces by B3LYP-D4 in C-PCM water in PySCF, 3 runs (23 to 27 atoms): 729 to 910 s each on 16 vCPUs (AMD EPYC).", "a search by a learned potential (OrbMol-v2, with a cheap continuum), with single points by B3LYP-D4 in C-PCM water in PySCF (3 atoms): 18 s on 8 vCPUs (AMD EPYC).", "relaxation of the likeliest forms by B3LYP-D4 in C-PCM water, in PySCF (3 atoms): 17 s on 4 vCPUs (AMD EPYC).", "vibrations by B3LYP-D4 in C-PCM water, in PySCF (3 atoms): 5 s on 4 vCPUs (AMD EPYC).", "def2-TZVPD single points in PySCF, in four functionals in SMD water, and in ωB97M-V also in C-PCM and a vacuum, 13 runs (3 to 24 atoms): 11 to 1,475 s each on 4 vCPUs (AMD EPYC).", "vibrations by B3LYP-D4 in C-PCM water, in PySCF, 5 runs (17 to 24 atoms): 419 to 1,042 s each on 16 vCPUs (AMD EPYC, Intel Xeon).", "a search of outer waters by a learned potential (OrbMol-v2, with a cheap continuum), 3 runs (56 to 60 atoms): 598 to 1,541 s each on 32 vCPUs (AMD EPYC, Intel Xeon).", "relaxation with outer waters by B3LYP-D4 in C-PCM water, in PySCF, 3 runs (56 to 60 atoms): 1,658 to 1,945 s each on 32 vCPUs (AMD EPYC, Intel Xeon).", "vibrations with outer waters by B3LYP-D4 in C-PCM water, in PySCF, 10 runs (59 to 60 atoms): 1,768 to 2,899 s each on 32 vCPUs (AMD EPYC, Intel Xeon).", "def2-TZVPD single points in PySCF, in three functionals in SMD water, 3 runs (56 to 60 atoms): 1,258 to 1,377 s each on 32 vCPUs (AMD EPYC)."]}